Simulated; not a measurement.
{"formula": "Ag12InAl3", "space_group": "P4/mmm", "property": "orbital make-up of the electronic states", "method": {"name": "r²SCAN, with Löwdin's projections of the states", "program": "our DFT code", "known_error": "In our tests on 61 crystals, our DFT code and VASP agreed within 0.05 eV on a centre and 1 point on a share nine times in ten, but another choice of orbitals often changes a share by 10 to 60% of itself, and typically moves a centre by 0.1 eV, or by 0.3 for an early metal's d and 0.7 for a metal's p."}, "notes": ["Our DFT code projects the states on free atoms' orbitals, made orthogonal by Löwdin's method, and our own script averages over energy, so counts and shares are approximate.", "A shell's centre is the mean energy of the middle 80% of its filled states, over all its element's atoms, and its marks are the means around their 10% and 90% points. Its count includes its share of the bonds, so a formally empty shell has one too.", "Energies are from the Fermi level, and states are counted down to −12 eV, or −17 for In 5s, In 5p and Al 3p. A shell may have gaps between its marks, so its centre is a mean and needn't be a level. Weight in a distant band can pull a mark far out, and the centre too.", "Densities of states are of both spins, and are converged to about 5%, except beside narrow peaks and in dips. Those at the Fermi level are averaged over about 0.1 eV, so beside a steep edge they take in its tail.", "The rest of the states lies in shells that aren't named, such as most elements' outer s, or in no orbital, as between the atoms. Most metals' empty p shells aren't projected on, so their neighbours' counts and shares take in part of that weight.", "These states are calculated without spin–orbit coupling, which would split In 5p."], "structure": {"cell": {"a": 4.125, "c": 16.053}, "sites": [["Ag", "1a", 0, 0, 0], ["Ag", "1b", 0, 0, 0.5], ["Ag", "2g", 0, 0, 0.2554], ["Ag", "4i", 0, 0.5, 0.1331], ["Ag", "4i", 0, 0.5, 0.3778], ["In", "1c", 0.5, 0.5, 0], ["Al", "1d", 0.5, 0.5, 0.5], ["Al", "2h", 0.5, 0.5, 0.2552]], "relaxed_in": "r²SCAN", "starting_structure": "a calculated one from the Alexandria database"}, "values": {"filled_shells": {"Ag 4d": {"electrons_per_atom": 9.8, "centre_eV": -5.25, "lower_mark_eV": -6.5, "upper_mark_eV": -3.9}, "In 5s": {"electrons_per_atom": 1.4, "centre_eV": -6.06, "lower_mark_eV": -8.6, "upper_mark_eV": -1.5}, "In 5p": {"electrons_per_atom": 2.6, "centre_eV": -3.41, "lower_mark_eV": -6.7, "upper_mark_eV": -0.5}, "Al 3p": {"electrons_per_atom": 2.6, "centre_eV": -3.49, "lower_mark_eV": -6.8, "upper_mark_eV": -0.4}}, "states_at_the_fermi_level_per_eV_per_atom": 0.28, "mean_states_per_eV_per_atom_in_ranges_from_the_fermi_level": {"−1.5 to 0 eV": 0.3, "−0.3 to 0 eV": 0.28, "0 to 0.3 eV": 0.29, "0 to 1.5 eV": 0.26}, "shares_at_the_fermi_level_percent": {"Al 3p": 38, "Ag 4d": 13, "In 5p": 12, "In 5s": 2, "the rest": 36}, "states_at_the_fermi_level_per_eV_per_atom_of_its_element": {"Ag 4d": 0.049, "In 5s": 0.087, "In 5p": 0.53, "Al 3p": 0.56}}, "ground_state": {"method": "r²SCAN", "program": "our DFT code", "energy_above_hull_meV_per_atom": 39, "magnetic_order": "none"}, "notes_on_the_results": {"notes": ["Within 1.5 eV of the Fermi level the density of states, per eV and atom and averaged over about 0.1 eV, is highest (0.32) at −1.25 eV. Within 1.5 eV of the Fermi level it is lowest (0.23) at +0.70 eV."]}, "run_times": {"this_property": ["Our DFT code, r²SCAN single point with density of states (16 atoms, 243 k-points, 1,024-point k-mesh for the density of states): 53 s on 16 vCPUs (Intel Xeon)."]}}